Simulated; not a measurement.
{"property": "local vibrational modes of a defect", "host": "bulk 2H-MoS₂", "formula": "MoS2", "defect": "C on a site of S paired with W on a site of Mo", "symbol": "C_S–W_Mo", "charge": "0", "space_group_of_the_host": "P6_3/mmc", "series": ["Local modes of C on a site of S paired with another defect, in bulk 2H-MoS₂", "Local modes of C_S–W_Mo in bulk 2H-MoS₂, by charge", "Local modes of C_S–W_Mo(0) across hosts"], "method": "Every value is calculated by DFT, and not measured, in the plane-wave PAW program VASP 6.6.1, and is in the meta-GGA r²SCAN unless it's under another method's name. The cell has 72 sites, on the measured lattice (Physical Review B 65, 0921051, 2002), with one mean-value k-point, a cutoff of 500 eV and the PAW files C_GW_new, Mo_sv_GW, S_GW and W_sv_GW. Each run began with a rough one in PBEsol. The form and spin that it starts from were the lowest at this charge in HSE06, in a search of many sites, shapes and spins in our DFT code, on an earlier build, in which this charge is stable for some Fermi levels. That leaves out states whose carrier spreads into the host's bands. Such a search misses a lower form in about 4% of cases. r²SCAN relaxed that start, and moved the light atom (C#1) by ±0.02 Å along three axes. The other force constants began as the perfect supercell's in r²SCAN, with guessed springs for new bonds. Those that a local mode needs were then calculated, by further moves along it, until at least 95% of it lay along calculated moves. That analysis is by our own code. To compare methods, the screened hybrid HSE06 and the GGAs PBEsol and RPBE were each set to relax the defect in that cell, and to move it there along the highest of those modes, up to three (only the highest of a degenerate set), allowing for a small change in their shape. All keep that one lattice. Each method's own would change its values. There is no dispersion term, spin–orbit coupling, temperature or zero-point expansion of the lattice.", "lab_check": "For modes of heavier atoms, r²SCAN passed a check against 45 measured lines in semiconductors, with none in an oxide. It found no mode for one. Its harmonic values of the rest were 2.0% off on average and 9% at worst, and its changes between defects in one host were 8% off, with the right sign in 269 of the 270 that were over 3%. HSE06 was about 2% off, and PBEsol and RPBE 3 to 4% too low. Over both H and heavier atoms, 45 isotope shifts were 4.6% off. Most of the measured lines were read in abstracts, reviews and tables, and no mode in a gap of the host's bands was among them.", "known_error": "In 95 defects in oxides, nitrides and other crystals with wide gaps, a cell of about twice this size changed local modes by 0.5% on average and 2.6% at most, but for one that relaxed otherwise. A 2×2×2 k-mesh changed those of about 120 defects by 0.2% on average and 3% at most. Harder PAW files at 950 eV changed 115 defects' modes by 0.5% on average and 7% at most. Moving every atom changed three defects' by at most 0.2%. A mode near a band's edge can count as local in one cell and not in another, and one can be missed if it's weakly localised, above all in a gap, or if it lies mostly on a displaced neighbour. Under 1,000 cm⁻¹ HSE06's values, which come from its forces, are now and then rough. ", "definitions": "A local mode here lies outside the perfect crystal's phonon bands (over 1% above their top, or in a gap and 2.5% clear of them), and has at least 30% of its kinetic energy on the light atoms and their neighbours. The defect's other atoms may have modes of their own, which are given apart, and only where they were calculated and lie over 2% above the bands. The point group is that of the atoms within about 3 Å of the defect, to 0.05 Å. Modes that it makes degenerate are given as one, at their mean, since the cell's shape and its k-points can split them, and can lower the point group too. Wavenumbers are harmonic unless they're called anharmonic, and are for each element's commonest isotope. Whether a mode shows in infrared absorption or Raman scattering isn't calculated. A light atom's force constants and own wavenumbers are with every other atom held, along its three principal axes, and aren't lines of a spectrum. Its quartiles are those of the wavenumbers among which its kinetic energy along that axis is shared once all atoms move. Inside the host's bands these are rough, since they rest mostly on the perfect crystal's force constants, and are no sharp lines. A small v is a vacancy.", "structure_in_r²SCAN": {"shape": "One C lies 0.66 Å from a 3-fold site of S, with 1 W at 2.02 Å, 2 Mo at 2.02 Å and 1 S at 2.55 Å. One W lies on a 6-fold site of Mo, with 1 C at 2.02 Å and 5 S at 2.40 to 2.43 Å. Those two atoms are 2.02 Å apart.", "point_group": "Cs", "atoms_Å": {"C#1": "0.000 0.000 0.000", "W#2": "-0.001 -1.797 -0.916", "Mo#3": "1.556 0.909 -0.907", "Mo#4": "-1.558 0.910 -0.908"}, "largest_force_left_eV/Å": 0.004}, "electrons_in_r²SCAN": {"net_spin_μB": 0, "least_gap_within_one_spin_at_the_k_point_eV": 0.82, "energies_of_other_net_spins_above_it_unrelaxed_eV": {"2 μB": 0.67}}, "top_of_the_host's_phonon_bands_in_r²SCAN": "476 cm⁻¹, from the force constants of a perfect cell of 120 sites. Those lack the long-range field of the longest longitudinal optical waves, which may lie higher, or in a gap. Without that field a gap among the optical bands can also close, and a mode in it then isn't listed.", "local_modes": [{"r²SCAN_wavenumber_cm⁻¹": 651, "degeneracy": 1, "lies": "37% above the host's phonon bands", "motion": "It mainly stretches W#2–C#1.", "shares_of_its_kinetic_energy": {"C#1": 0.95, "W#2": 0.03}, "moves_for_a_longest_of_1": {"C#1": "0.02 0.98 0.20"}, "changes_of_bonds_with_those_moves": {"C#1–W#2": 1.01, "C#1–Mo#3": -0.38, "C#1–Mo#4": -0.35}, "direction_of_C#1's_move": "78° from the c axis", "isotopes_in_r²SCAN": [{"change": "¹³C in place of ¹²C at C#1", "wavenumber_cm⁻¹": 626, "shift_cm⁻¹": -24.2}], "by_method_cm⁻¹": {"r²SCAN": 651, "HSE06": 663, "PBEsol": 642, "RPBE": 636}, "methods'_range_as_%_of_their_mean": 4.0}, {"r²SCAN_wavenumber_cm⁻¹": 617, "degeneracy": 1, "lies": "30% above the host's phonon bands", "shares_of_its_kinetic_energy": {"C#1": 0.93, "Mo#3": 0.03, "Mo#4": 0.02}, "moves_for_a_longest_of_1": {"C#1": "-1.00 0.01 0.08", "Mo#3": "0.06 0.02 -0.01", "Mo#4": "0.05 -0.01 0.00"}, "changes_of_bonds_with_those_moves": {"C#1–Mo#3": 0.86, "C#1–Mo#4": -0.79}, "direction_of_C#1's_move": "86° from the c axis", "isotopes_in_r²SCAN": [{"change": "¹³C in place of ¹²C at C#1", "wavenumber_cm⁻¹": 595, "shift_cm⁻¹": -22.5}], "by_method_cm⁻¹": {"r²SCAN": 617, "HSE06": 630, "PBEsol": 614, "RPBE": 605}, "methods'_range_as_%_of_their_mean": 4.1}, {"r²SCAN_wavenumber_cm⁻¹": 611, "degeneracy": 1, "lies": "28% above the host's phonon bands", "shares_of_its_kinetic_energy": {"C#1": 0.86, "Mo#4": 0.05, "Mo#3": 0.04}, "moves_for_a_longest_of_1": {"C#1": "0.08 -0.21 0.98", "Mo#3": "0.05 0.04 -0.05", "Mo#4": "-0.06 0.04 -0.05"}, "changes_of_bonds_with_those_moves": {"C#1–W#2": 0.29, "C#1–Mo#3": 0.55, "C#1–Mo#4": 0.68}, "direction_of_C#1's_move": "13° from the c axis", "isotopes_in_r²SCAN": [{"change": "¹³C in place of ¹²C at C#1", "wavenumber_cm⁻¹": 591, "shift_cm⁻¹": -20.7}], "by_method_cm⁻¹": {"r²SCAN": 611, "HSE06": 607, "PBEsol": 598, "RPBE": 599}, "methods'_range_as_%_of_their_mean": 2.2}], "light_atoms_in_r²SCAN": [{"atom": "C#1", "neighbours_Å": {"W#2": 2.017, "Mo#3": 2.018, "Mo#4": 2.02}, "principal_axes": [{"axis": "-0.02 -0.98 -0.20", "force_constant_eV/Å²": 17.8, "own_wavenumber_cm⁻¹": 636, "quartiles_cm⁻¹": [650, 650, 650]}, {"axis": "-1.00 0.02 0.02", "force_constant_eV/Å²": 15.8, "own_wavenumber_cm⁻¹": 598, "quartiles_cm⁻¹": [620, 620, 620]}, {"axis": "0.02 -0.21 0.98", "force_constant_eV/Å²": 14.6, "own_wavenumber_cm⁻¹": 576, "quartiles_cm⁻¹": [610, 610, 610]}]}], "bonds_by_method_Å": {"C#1–W#2": {"r²SCAN": 2.017, "HSE06": 2.015, "PBEsol": 2.02, "RPBE": 2.027}}, "host_crystal": {"primitive_cell_Å": ["3.1690 0.0000 0.0000", "-1.5845 2.7444 0.0000", "0.0000 0.0000 12.3240"], "supercell_matrices": {"72 sites": [[2, 4, 0], [2, -2, 0], [-1, 0, -1]]}}, "run_times": ["r²SCAN relaxation, force constants and local modes, in VASP, in the small cell (72 atoms): 2,730 s on 16 vCPUs (Intel Xeon).", "HSE06 relaxation and displacements, in VASP, in the small cell (72 atoms): 4,113 s on 32 vCPUs (Intel Xeon).", "PBEsol relaxation and displacements, in VASP, in the small cell (72 atoms): 685 s on 16 vCPUs (AMD EPYC).", "RPBE relaxation and displacements, in VASP, in the small cell (72 atoms): 875 s on 16 vCPUs (AMD EPYC).", "r²SCAN single point at another spin, in VASP, in the small cell (72 atoms): 361 s on 16 vCPUs (AMD EPYC)."]}